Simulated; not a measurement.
{"formula": "CaMg2Au6", "space_group": "Immm", "property": "orbital make-up of the electronic states", "method": {"name": "r²SCAN, with Löwdin's projections of the states", "program": "our DFT code", "known_error": "In our tests on 61 crystals, our DFT code and VASP agreed within 0.05 eV on a centre and 1 point on a share nine times in ten, but another choice of orbitals often changes a share by 10 to 60% of itself, and typically moves a centre by 0.1 eV, or by 0.3 for an early metal's d and 0.7 for a metal's p."}, "notes": ["Our DFT code projects the states on free atoms' orbitals, made orthogonal by Löwdin's method, and our own script averages over energy, so counts and shares are approximate.", "A shell's centre is the mean energy of the middle 80% of its filled states, over all its element's atoms, and its marks are the means around their 10% and 90% points. Its count includes its share of the bonds, so a formally empty shell has one too.", "Energies are from the Fermi level, and states are counted down to −12 eV. A shell may have gaps between its marks, so its centre is a mean and needn't be a level. Weight in a distant band can pull a mark far out, and the centre too.", "Densities of states are of both spins, and are converged to about 5%, except beside narrow peaks and in dips. Those at the Fermi level are averaged over about 0.1 eV, so beside a steep edge they take in its tail.", "The empty d shell of Ca is projected on for the shares, and not for the counts.", "The d shell of Ca is wide enough to take in part of the neighbours' states, so its weight at the Fermi level can be too high.", "These states are calculated without spin–orbit coupling, which would split Au 5d."], "caution": "Some of these results are doubtful; see the notes after them.", "values": {"filled_shells": {"Au 5d": {"electrons_per_atom": 9.8, "centre_eV": -4.49, "lower_mark_eV": -6.0, "upper_mark_eV": -2.8}}, "states_at_the_fermi_level_per_eV_per_atom": 0.33, "mean_states_per_eV_per_atom_in_ranges_from_the_fermi_level": {"−1.5 to 0 eV": 0.27, "−0.3 to 0 eV": 0.28, "0 to 0.3 eV": 0.33, "0 to 1.5 eV": 0.35}, "shares_at_the_fermi_level_percent": {"Au 5d": 11, "Ca 3d": 10, "the rest": 78}, "states_at_the_fermi_level_per_eV_per_atom_of_its_element": {"Ca 3d": 0.31, "Au 5d": 0.057}}, "structure": {"cell": {"a": 3.378, "b": 7.633, "c": 13.977}, "sites": [["Ca", "2a", 0, 0, 0], ["Mg", "4j", 0.5, 0, 0.3571], ["Au", "4h", 0, 0.1754, 0.5], ["Au", "8l", 0, 0.3171, 0.3223]], "relaxed_in": "r²SCAN", "starting_structure": "a calculated one from the Alexandria database"}, "ground_state": {"method": "r²SCAN", "program": "our DFT code", "energy_above_hull_meV_per_atom": 93, "magnetic_order": "none"}, "notes_on_the_results": {"notes": ["Within 1.5 eV of the Fermi level the density of states, per eV and atom and averaged over about 0.1 eV, is highest (0.40) at +1.05 eV. Within 1.5 eV of the Fermi level it is lowest (0.26) at −0.30 eV.", "The rest of the states lies in shells that aren't named, such as most elements' outer s, or in no orbital, as between the atoms. At the Fermi level it is so large that the named shells are a poor description. Most metals' empty p shells aren't projected on, so their neighbours' counts and shares take in part of that weight."]}, "run_times": {"this_property": ["Our DFT code, r²SCAN single point with density of states, 2 runs (9 atoms, 11×11×11 k-mesh, 20×20×20 k-mesh for the density of states): 1.9 to 2.0 min each on 16 vCPUs (Intel Xeon).", "Of these, the runs added for the analysis of the shells (methods run: r²SCAN) used 33 vCPU-minutes.", "Of these, the runs added for the analysis of the Fermi level (methods run: r²SCAN) used 31 vCPU-minutes.", "A calculation may also rest on runs that weren't added for it."]}}